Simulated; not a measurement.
{"formula": "ThRu4P12", "space_group": "Im-3", "property": "Mössbauer parameters", "of": {"nucleus": "99Ru"}, "method": {"name": "r²SCAN", "program": "dft", "known_error": "In our tests its isomer shifts missed 11 measured ones by 0.06 mm/s on average, of a range of 1.9."}, "notes": ["The parameters are for atoms at rest. Velocities are for the γ ray of 89.4 keV. The coupling is eQVzz, for the excited level's tabulated quadrupole moment Q of +231 mb (Stone, IAEA, INDC(NDS)-0833, 2021).", "The isomer shift is against Ru metal, from the density at the nucleus by a straight line that is fitted to the measured shifts of 11 sites. Four of those are complex ions, which we calculated in salts of our own choice. We haven't compared this nucleus's calculated couplings with measured ones.", "Spin–orbit coupling is left out, which can move the gradients at and beside Th. In our tests it moved some heavy elements' by next to nothing, and Bi's in Bi₂Se₃ by over half."], "caution": "The crystal's structure or ground state is in some doubt; see the notes after the results.", "structure": {"cell": {"a": 8.074}, "sites": [["Th", "2a", 0, 0, 0], ["Ru", "8c", 0.25, 0.25, 0.25], ["P", "24g", 0, 0.144, 0.3557]], "relaxed_in": "r²SCAN", "starting_structure": "a calculated one from the Materials Project"}, "values": {"sites": {"Ru": {"isomer_shift_mm_per_s": -0.18, "quadrupole_coupling_mm_per_s": 0.26, "Vzz_1e21_V_per_m2": 3.38, "asymmetry": 0, "Vzz_axis": "along ⟨111⟩"}}}, "ground_state": {"method": "r²SCAN", "program": "dft", "energy_above_hull_meV_per_atom": 0, "magnetic_order": "none"}, "notes_on_the_results": {"notes": ["By Löwdin's projections, Ru's d orbitals hold 7.44 electrons, and dxy + dx²−y² − (dxz + dyz)/2 − dz² is 0.00, with z along the axis of Vzz. These counts move charge from anions to cations, so they compare only between sites with like neighbours, and to about 0.03 electron. A positive imbalance makes Vzz more positive, but uneven p orbitals, which aren't counted, often outweigh it.", "The remaining notes are on the crystal's structure and ground state.", "In r²SCAN, a gap as narrow as this crystal's is often half the real one, or less."]}, "run_times": {"this_property": ["r²SCAN single point with electric field gradients (17 atoms, 6×6×6 k-mesh): 11 s on 4 vCPUs (AMD EPYC).", "r²SCAN single point (17 atoms, 6×6×6 k-mesh): 12 s on 4 vCPUs (AMD EPYC).", "Together these used 92 vCPU-seconds."]}}